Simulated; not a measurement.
{"formula": "Sr3InO", "space_group": "Pm-3m", "property": "surface energy and work function", "of": {"face": "(1 1 0)", "terminations": ["2 Sr, with SrInO at 1.84 Å beneath it as cut", "SrInO, with 2 Sr at 1.84 Å beneath it as cut"]}, "method": {"name": "r²SCAN+rVV10 on a slab", "program": "dft", "known_error": "In our r²SCAN tests on four faces of Fe and Ni, work functions were 0.25 to 1.0 eV too low, and Fe's mean surface energy matched measurement; other magnets' are untested."}, "notes": ["The slab was started in the crystal's magnetic order, and no other was tried at the face.", "The surface stress is rough: in our test on one face of a metal, it went from 0.8 to 1.9 N/m with the mesh and the thickness.", "The cut breaks 16.0 Sr–In (3.64 to 3.69 Å) and 5.3 Sr–O (2.61 Å) bonds per nm², for the two new faces together.", "The slab's two sides differ, so its energy and stress are their means, and any pair of numbers is in the order of the terminations.", "The slab is bare and stoichiometric. A learned potential (PET-OMat) chose its cut and starting positions, from which r²SCAN+rVV10 relaxed it, with its middle held. A reconstruction may have been missed, and no other thickness was tried.", "The remaining notes are on the crystal's structure and ground state.", "r²SCAN+rVV10 can give a metal moments that are too large, or that the real one lacks, and can choose the wrong order."], "caution": "The crystal's structure or ground state is in some doubt; see the notes after the results.", "values": {"mean_surface_energy_J_per_m2": 0.9, "work_function_eV": [2.74, 3.01], "mean_tensile_surface_stress_averaged_over_directions_N_per_m": 0.5, "outer_atoms_move_out_from_slab_middle_A": [{"Sr": -0.04}, {"Sr": 0.23, "O": -0.28, "In": -0.19}]}, "structure": {"cell": {"a": 5.178}, "sites": [["Sr", "3c", 0, 0.5, 0.5], ["In", "1a", 0, 0, 0], ["O", "1b", 0.5, 0.5, 0.5]], "relaxed_in": "r²SCAN+rVV10", "starting_structure": "a calculated one, made by putting other elements into a structure from the Materials Project or the Crystallography Open Database and relaxing it with the learned potential PET-OMat", "slab": {"atoms": 60, "thickness_A": 11.1, "surface_cell": {"a": 7.38, "b": 20.39, "gamma": 90.0}}}, "ground_state": {"method": "r²SCAN+rVV10", "program": "dft", "energy_above_hull_meV_per_atom": 0, "magnetic_order": "antiferromagnetic"}, "notes_on_the_results": {"notes": ["Another cut of this face gives 0.91 J/m², as the mean of its two sides.", "The remaining notes are on the crystal's structure and ground state.", "In its magnetic order, a distortion strains the crystal by up to 1.6% and shifts atoms by up to 0.01 Å, which is averaged out in the structure that is given."]}, "run_times": {"this_property": ["The learned potential PET-OMat, first guess at the structure, which DFT may not use (20 atoms): 6 s on 4 vCPUs (Intel Xeon).", "The learned potential PET-OMat, screening and relaxations of candidate slabs, 4 runs: from 48 s (at most 96 atoms, 1 face) to 3.7 min (at most 142 atoms, 2 faces) on 16 vCPUs (AMD EPYC), summing to 7.1 min.", "r²SCAN+rVV10 relaxation in a fixed cell, 5 runs (spin-polarised, cell with vacuum): from 55 s (20 atoms, 49 k-points, 5 steps) to 12 min (80 atoms, 10 k-points, 7 steps) on 16 vCPUs (AMD EPYC), summing to 20 min.", "r²SCAN+rVV10 relaxation in a fixed cell (80 atoms, 10 k-points, spin-polarised, cell with vacuum, 10 steps): 18 min on 32 vCPUs (AMD EPYC).", "r²SCAN+rVV10 single point, 9 runs (spin-polarised): from 48 s (20 atoms, 484 k-points) to 24 min (80 atoms, 24 k-points, cell with vacuum) on 16 vCPUs (AMD EPYC), summing to 59 min.", "Together these used 32 vCPU-hours.", "These runs were for 6 cuts of its faces together."]}}